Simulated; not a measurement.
{"formula": "Sr2CaRuO6", "space_group": "P2_1/c", "property": "electric field gradients and quadrupole couplings", "method": {"name": "r²SCAN", "program": "dft", "known_error": "In our tests on 74 crystals, none a known magnet or with a U, 83 quadrupole couplings lay typically 10% from the measured ones, but small ones can be far off, and in four salts with nearly degenerate d orbitals Fe's Mössbauer splittings were mostly 1.6 to 3 times too large."}, "notes": ["The gradients are for atoms at rest. Vzz is the tensor's principal value of largest size. A coupling is the size of eQVzz/h, for the isotope's tabulated quadrupole moment Q (Stone, IAEA, INDC(NDS)-0833, 2021). A site's number counts its element's sites in the structure's order.", "The gradients are those of the magnetic state, whose order, uneven filling of the orbitals or slight distortion can give a site a gradient or an asymmetry that the structure's symmetry forbids. Where it makes a site's atoms differ, the largest is given. An NQR line leaves out the hyperfine field of that order, which would split it.", "The remaining notes are on the crystal's structure and ground state.", "Without a U, r²SCAN can turn an insulating oxide or halide with moments into a metal.", "r²SCAN can give a metal moments that are too large, or that the real one lacks, and can choose the wrong order."], "caution": "Some of these results are doubtful; see the notes after them.", "structure": {"cell": {"a": 5.737, "b": 5.834, "c": 9.93, "beta": 124.93}, "sites": [["Sr", "4e", 0.2594, 0.0438, 0.7492], ["Ca", "2a", 0, 0, 0], ["Ru", "2d", 0.5, 0, 0.5], ["O", "4e", 0.1952, 0.0215, 0.2724], ["O", "4e", 0.2721, 0.6906, 0.0402], ["O", "4e", 0.3584, 0.2329, 0.0436]], "relaxed_in": "r²SCAN", "starting_structure": "a calculated one from the Alexandria database"}, "values": {"sites": {"Sr": {"Vzz_1e21_V_per_m2": -4.04, "asymmetry": 0.36, "isotope": "87Sr", "quadrupole_coupling_size_MHz": 29.8, "highest_NQR_line_MHz": 4.91}, "Ca": {"Vzz_1e21_V_per_m2": 0.61, "asymmetry": 0.13, "isotope": "43Ca", "quadrupole_coupling_size_MHz": 0.605, "highest_NQR_line_MHz": 0.129}, "Ru": {"Vzz_1e21_V_per_m2": -5.96, "asymmetry": 0.07, "isotope": "101Ru", "quadrupole_coupling_size_MHz": 66.3, "highest_NQR_line_MHz": 19.9}, "O1": {"Vzz_1e21_V_per_m2": 4.29, "asymmetry": 0.5, "Vzz_axis": "towards a neighbouring Ru", "isotope": "17O", "quadrupole_coupling_size_MHz": 2.65, "highest_NQR_line_MHz": 0.762}, "O2": {"Vzz_1e21_V_per_m2": 4.55, "asymmetry": 0.3, "Vzz_axis": "towards a neighbouring Ru", "isotope": "17O", "quadrupole_coupling_size_MHz": 2.81, "highest_NQR_line_MHz": 0.83}, "O3": {"Vzz_1e21_V_per_m2": 4.33, "asymmetry": 0.95, "Vzz_axis": "towards a neighbouring Ru", "isotope": "17O", "quadrupole_coupling_size_MHz": 2.68, "highest_NQR_line_MHz": 0.714}}}, "ground_state": {"method": "r²SCAN", "program": "dft", "energy_above_hull_meV_per_atom": 0, "magnetic_order": "ferromagnetic", "kind_of_order_is_decided_in_this_method": false}, "notes_on_the_results": {"notes": ["By Löwdin's projections, O1's p orbital along the axis of Vzz holds 1.56 electrons, and the two across it 1.67 each on average; O2's p orbital along the axis of Vzz holds 1.56 electrons, and the two across it 1.67 each on average; O3's p orbital along the axis of Vzz holds 1.56 electrons, and the two across it 1.67 each on average. These counts move charge from anions to cations, so they compare only between sites with like neighbours, and to about 0.03 electron. In our tests an imbalance of under 0.2 electron followed the gradient poorly.", "At Sr, Ca and Ru, a coarser mesh of k-points may change the gradient by up to a quarter, or by 0.04 × 10²¹ V/m² where it is small.", "Where the asymmetry is near 1, Vzz's sign and axis say little.", "The remaining notes are on the crystal's structure and ground state.", "The magnetic order is undecided, since the lowest states are too close to rank with confidence.", "The ground state leaves out spin–orbit coupling, which is strong on Ru, and can change or remove the moments, and with them the order and any gap."]}, "run_times": {"this_property": ["r²SCAN single point with electric field gradients, 2 runs (20 atoms, spin-polarised): 66 s (350 k-points) and 2.1 min (672 k-points) on 16 vCPUs (AMD EPYC).", "r²SCAN single point (20 atoms, 336 k-points, spin-polarised): 82 s on 16 vCPUs (AMD EPYC).", "Together these used 74 vCPU-minutes."]}}